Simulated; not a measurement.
{"formula": "BaPdP2O7", "space_group": "Pnma", "property": "effective masses", "method": {"name": "r²SCAN without spin–orbit coupling or phonons, as the bare bands' conductivity masses, averaged over each edge's carriers at 300 K", "program": "The DFT code and BoltzTraP2 26.3.1"}, "notes": ["A carrier's mass is the harmonic mean over directions.", "The distance to the next band is the least at one k-point, among the states within 0.1 eV of the edge.", "Values are capped at 50 mₑ. A heavier mass is only rough, and the interpolation's noise can make it far too light.", "Coordinates of k are in the reciprocal axes of the conventional cell.", "The remaining notes are on the crystal's structure and ground state.", "In our tests on compounds of Rh, Ir, Pd, Pt or Au with oxygen or a halogen, the gap in r²SCAN was typically 30 to 50% narrower than HSE06's, which may itself be too wide."], "caution": "Some of these results are doubtful; see the notes after them.", "values": {"electron_mass_mₑ": 8.9, "electron_masses_by_direction_mₑ": {"along b": 3.9, "along c": 14, "along a": "over 50"}, "electron_density_of_states_mass_mₑ": 10, "effective_density_of_conduction_states_at_300_K_per_cm3": 8e+20, "conduction_bottom_at": "zone-boundary point k = (0.5, 0, 0.5)", "distance_to_the_next_conduction_band_eV": 0.0, "hole_mass_mₑ": 1.1, "hole_masses_by_direction_mₑ": {"along b": 0.36, "along a": "over 50", "along c": "over 50"}, "hole_density_of_states_mass_mₑ": 6.2, "effective_density_of_valence_states_at_300_K_per_cm3": 3.8e+20, "valence_top_at": "Γ", "distance_to_the_next_valence_band_eV": 0.0}, "structure": {"cell": {"a": 13.947, "b": 6.101, "c": 7.549}, "sites": [["Ba", "4c", 0.2389, 0.25, 0.2503], ["Pd", "4a", 0, 0, 0], ["P", "4c", 0.1196, 0.25, 0.7245], ["P", "4c", 0.416, 0.25, 0.817], ["O", "4c", 0.024, 0.25, 0.6046], ["O", "4c", 0.2047, 0.25, 0.6049], ["O", "4c", 0.3452, 0.25, 0.9639], ["O", "8d", 0.0913, 0.5398, 0.2043], ["O", "8d", 0.1161, 0.0419, 0.841]], "relaxed_in": "r²SCAN", "starting_structure": "a calculated one from the Materials Project"}, "ground_state": {"method": "r²SCAN", "program": "dft", "energy_above_hull_meV_per_atom": 0, "magnetic_order": "none"}, "notes_on_the_results": {"notes": ["Electrons, whose edge lies at the zone-boundary point k = (0.5, 0, 0.5): 3.92 mₑ along b, 14.4 along c and 72 along a, with a harmonic mean of 8.86. Their density-of-states mass, with all bands and valleys, is 10.0 mₑ. Two bands meet at the edge, to within 5 meV.", "The valence band comes within 0.02 eV of its top at the zone-boundary point k = (0.5, 0, 0.5) too.", "Holes, whose edge lies at Γ: 0.36 mₑ along b, 130 along a and 240 along c, with a harmonic mean of 1.08. Their band comes within 0.02 eV of that edge at the zone-boundary point k = (0.5, 0, 0.5), where the gap counts as direct. Their density-of-states mass, with all bands and valleys, is 6.17 mₑ. At the edge's own wavevector, the next band lies 0.03 eV lower. Among the states within 0.1 eV of the edge, that vertical distance falls to zero.", "The gap of these bands, 1.11 eV, is well under HSE06's with spin–orbit coupling, 2.73, so their edges may be other states than the real ones, or have other shapes."], "on_the_method": {"known_error": "We have no test on bands as narrow as its electrons', whose masses depend strongly on the functional, and whose real carriers often hop as small polarons."}}, "run_times": {"this_property": ["r²SCAN single point with band energies, 6 runs (44 atoms, 18 k-points): from 23 s (bands at 24 k-points) to 1.8 min (bands at 320 k-points) on 16 vCPUs (AMD EPYC), summing to 7.0 min.", "r²SCAN single point with band energies (44 atoms, 18 k-points, bands at 2 k-points): 30 s on 4 vCPUs (AMD EPYC).", "BoltzTraP2, band interpolation and Boltzmann transport (44 atoms, 6 bands, 614 irreducible k-points): 6 s on 4 vCPUs (AMD EPYC).", "Together these used 1.9 vCPU-hours."]}}